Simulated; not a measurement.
{"formula": "Zr3Al2", "space_group": "P4_2/mnm", "property": "shifts of the vibrations at Γ with pressure", "method": {"name": "harmonic modes at Γ, from force constants by perturbation theory in r²SCAN, in cells with 2% less and more volume, with the shape and atoms relaxed", "program": "The DFT code, with our own scripts for the modes and their slopes", "known_error": "In our only test on a metal, Sb, the slope was nearly twice the measured one, while in 14 insulators without moments, half of 62 measured slopes, all under 10 cm⁻¹ per GPa, were met within 0.4."}, "notes": ["A Grüneisen parameter is −d ln ν/d ln V, and a slope is that times the frequency over the bulk modulus, both at zero pressure and 0 K.", "Under 50 cm⁻¹ neither a Grüneisen parameter nor a slope counts as a value, since a small error in the forces can change them much.", "In our tests, two codes' Grüneisen parameters differed by up to 0.15 for lines above 170 cm⁻¹, and mostly by up to 0.4 for those from 90 to 150, and none under 90 was compared. For a line near 90 cm⁻¹ that pressure softens fast, they were −5.9 and −4.4.", "In our tests on 20 non-magnetic metals in r²SCAN, 1.5 times the k-points along each axis changed the highest line's Grüneisen parameter by 3% or less in 18, and by 10 and 14% in the other two.", "The k-points can move a metal's low modes far: in our tests a denser mesh raised one by half in one metal, and made a large imaginary one real in another."], "caution": "Some of these results are doubtful; see the notes after them.", "structure": {"cell": {"a": 7.66, "c": 6.977}, "sites": [["Zr", "4d", 0, 0.5, 0.25], ["Zr", "4f", 0.1582, 0.1582, 0], ["Zr", "4g", 0.3025, 0.6975, 0], ["Al", "8j", 0.3792, 0.3792, 0.2151]], "relaxed_in": "r²SCAN", "starting_structure": "a calculated one from the Materials Project"}, "values": {"highest_mode_slope_cm-1_per_GPa": 5.0, "highest_mode_gruneisen_parameter": 1.42, "least_gruneisen_parameter_of_modes_from_50_cm-1": 0.2, "modes": [{"frequency_cm-1": 35, "symmetry": "B1g", "allowed_in": "Raman", "gruneisen_parameter": null, "slope_cm-1_per_GPa": null, "kinetic_energy_and_motion": "Zr 100%"}, {"frequency_cm-1": 45, "symmetry": "B2g", "allowed_in": "Raman", "gruneisen_parameter": null, "slope_cm-1_per_GPa": null, "kinetic_energy_and_motion": "Zr 99%"}, {"frequency_cm-1": 70, "symmetry": "A1g", "allowed_in": "Raman", "gruneisen_parameter": 2.8, "slope_cm-1_per_GPa": 1.8, "kinetic_energy_and_motion": "Zr 78%, Al 22%"}, {"frequency_cm-1": 85, "symmetry": "Eg", "allowed_in": "Raman", "gruneisen_parameter": 2.7, "slope_cm-1_per_GPa": 2.1, "kinetic_energy_and_motion": "Zr 86%"}, {"frequency_cm-1": 99, "symmetry": "Eu", "allowed_in": "infrared", "gruneisen_parameter": 1.6, "slope_cm-1_per_GPa": 1.5, "kinetic_energy_and_motion": "Zr 90%"}, {"frequency_cm-1": 100, "symmetry": "A1u", "allowed_in": "neither Raman nor infrared", "gruneisen_parameter": 0.2, "slope_cm-1_per_GPa": 0.2, "kinetic_energy_and_motion": "Zr 100%"}, {"frequency_cm-1": 104, "symmetry": "A2u", "allowed_in": "infrared", "gruneisen_parameter": 2.9, "slope_cm-1_per_GPa": 2.7, "kinetic_energy_and_motion": "Zr 95%"}, {"frequency_cm-1": 108, "symmetry": "B1g", "allowed_in": "Raman", "gruneisen_parameter": 2.4, "slope_cm-1_per_GPa": 2.4, "kinetic_energy_and_motion": "Zr 97%"}, {"frequency_cm-1": 113, "symmetry": "A2g", "allowed_in": "neither Raman nor infrared", "gruneisen_parameter": 0.6, "slope_cm-1_per_GPa": 0.6, "kinetic_energy_and_motion": "Zr 89%"}, {"frequency_cm-1": 120, "symmetry": "Eu", "allowed_in": "infrared", "gruneisen_parameter": 1.2, "slope_cm-1_per_GPa": 1.3, "kinetic_energy_and_motion": "Zr 92%"}, {"frequency_cm-1": 121, "symmetry": "B1g", "allowed_in": "Raman", "gruneisen_parameter": 1.4, "slope_cm-1_per_GPa": 1.5, "kinetic_energy_and_motion": "Zr 95%"}, {"frequency_cm-1": 128, "symmetry": "Eg", "allowed_in": "Raman", "gruneisen_parameter": 1.4, "slope_cm-1_per_GPa": 1.6, "kinetic_energy_and_motion": "Zr 95%"}, {"frequency_cm-1": 130, "symmetry": "A2u", "allowed_in": "infrared", "gruneisen_parameter": 0.6, "slope_cm-1_per_GPa": 0.7, "kinetic_energy_and_motion": "Zr 93%"}, {"frequency_cm-1": 147, "symmetry": "Eu", "allowed_in": "infrared", "gruneisen_parameter": 1.4, "slope_cm-1_per_GPa": 1.8, "kinetic_energy_and_motion": "Zr 95%"}, {"frequency_cm-1": 153, "symmetry": "Eu", "allowed_in": "infrared", "gruneisen_parameter": 1.9, "slope_cm-1_per_GPa": 2.6, "kinetic_energy_and_motion": "Zr 99%"}, {"frequency_cm-1": 153, "symmetry": "A1g", "allowed_in": "Raman", "gruneisen_parameter": 1.2, "slope_cm-1_per_GPa": 1.7, "kinetic_energy_and_motion": "Zr 89%"}, {"frequency_cm-1": 155, "symmetry": "Eg", "allowed_in": "Raman", "gruneisen_parameter": 1.1, "slope_cm-1_per_GPa": 1.6, "kinetic_energy_and_motion": "Zr 94%"}, {"frequency_cm-1": 158, "symmetry": "Eg", "allowed_in": "Raman", "gruneisen_parameter": 1.2, "slope_cm-1_per_GPa": 1.7, "kinetic_energy_and_motion": "Zr 94%"}, {"frequency_cm-1": 158, "symmetry": "A2g", "allowed_in": "neither Raman nor infrared", "gruneisen_parameter": 0.7, "slope_cm-1_per_GPa": 1.0, "kinetic_energy_and_motion": "Zr 100%"}, {"frequency_cm-1": 163, "symmetry": "B1u", "allowed_in": "neither Raman nor infrared", "gruneisen_parameter": 1.6, "slope_cm-1_per_GPa": 2.3, "kinetic_energy_and_motion": "Zr 97%"}, {"frequency_cm-1": 165, "symmetry": "B2g", "allowed_in": "Raman", "gruneisen_parameter": 1.7, "slope_cm-1_per_GPa": 2.5, "kinetic_energy_and_motion": "Zr 99%"}, {"frequency_cm-1": 171, "symmetry": "Eu", "allowed_in": "infrared", "gruneisen_parameter": 1.09, "slope_cm-1_per_GPa": 1.7, "kinetic_energy_and_motion": "Zr 93%"}, {"frequency_cm-1": 179, "symmetry": "B1u", "allowed_in": "neither Raman nor infrared", "gruneisen_parameter": 1.11, "slope_cm-1_per_GPa": 1.8, "kinetic_energy_and_motion": "Zr 99%"}, {"frequency_cm-1": 190, "symmetry": "B2g", "allowed_in": "Raman", "gruneisen_parameter": 1.51, "slope_cm-1_per_GPa": 2.6, "kinetic_energy_and_motion": "Zr 99%"}, {"frequency_cm-1": 252, "symmetry": "B1u", "allowed_in": "neither Raman nor infrared", "gruneisen_parameter": 1.3, "slope_cm-1_per_GPa": 3.0, "kinetic_energy_and_motion": "Al 96%"}, {"frequency_cm-1": 254, "symmetry": "A1u", "allowed_in": "neither Raman nor infrared", "gruneisen_parameter": 1.42, "slope_cm-1_per_GPa": 3.3, "kinetic_energy_and_motion": "Al 100%"}, {"frequency_cm-1": 258, "symmetry": "B2u", "allowed_in": "neither Raman nor infrared", "gruneisen_parameter": 1.34, "slope_cm-1_per_GPa": 3.1, "kinetic_energy_and_motion": "Al 100%"}, {"frequency_cm-1": 261, "symmetry": "Eg", "allowed_in": "Raman", "gruneisen_parameter": 1.6, "slope_cm-1_per_GPa": 3.8, "kinetic_energy_and_motion": "Al 89%"}, {"frequency_cm-1": 266, "symmetry": "B1g", "allowed_in": "Raman", "gruneisen_parameter": 1.4, "slope_cm-1_per_GPa": 3.4, "kinetic_energy_and_motion": "Al 92%"}, {"frequency_cm-1": 266, "symmetry": "Eg", "allowed_in": "Raman", "gruneisen_parameter": 1.19, "slope_cm-1_per_GPa": 2.9, "kinetic_energy_and_motion": "Al 89%"}, {"frequency_cm-1": 276, "symmetry": "Eu", "allowed_in": "infrared", "gruneisen_parameter": 1.43, "slope_cm-1_per_GPa": 3.5, "kinetic_energy_and_motion": "Al 91%"}, {"frequency_cm-1": 278, "symmetry": "A2g", "allowed_in": "neither Raman nor infrared", "gruneisen_parameter": 1.38, "slope_cm-1_per_GPa": 3.5, "kinetic_energy_and_motion": "Al 89%"}, {"frequency_cm-1": 283, "symmetry": "B2g", "allowed_in": "Raman", "gruneisen_parameter": 1.67, "slope_cm-1_per_GPa": 4.3, "kinetic_energy_and_motion": "Al 98%"}, {"frequency_cm-1": 284, "symmetry": "A2u", "allowed_in": "infrared", "gruneisen_parameter": 1.36, "slope_cm-1_per_GPa": 3.5, "kinetic_energy_and_motion": "Al 76%, Zr 24%"}, {"frequency_cm-1": 285, "symmetry": "Eu", "allowed_in": "infrared", "gruneisen_parameter": 1.66, "slope_cm-1_per_GPa": 4.3, "kinetic_energy_and_motion": "Al 84%, Zr 16%"}, {"frequency_cm-1": 292, "symmetry": "Eg", "allowed_in": "Raman", "gruneisen_parameter": 1.25, "slope_cm-1_per_GPa": 3.3, "kinetic_energy_and_motion": "Al 92%"}, {"frequency_cm-1": 308, "symmetry": "Eu", "allowed_in": "infrared", "gruneisen_parameter": 1.33, "slope_cm-1_per_GPa": 3.7, "kinetic_energy_and_motion": "Al 78%, Zr 22%"}, {"frequency_cm-1": 316, "symmetry": "A1g", "allowed_in": "Raman", "gruneisen_parameter": 1.71, "slope_cm-1_per_GPa": 4.9, "kinetic_energy_and_motion": "Al 77%, Zr 23%"}, {"frequency_cm-1": 366, "symmetry": "B1u", "allowed_in": "neither Raman nor infrared", "gruneisen_parameter": 1.46, "slope_cm-1_per_GPa": 4.8, "kinetic_energy_and_motion": "Al 100%"}, {"frequency_cm-1": 383, "symmetry": "A2u", "allowed_in": "infrared", "gruneisen_parameter": 1.41, "slope_cm-1_per_GPa": 4.9, "kinetic_energy_and_motion": "Al 96%"}, {"frequency_cm-1": 386, "symmetry": "B2g", "allowed_in": "Raman", "gruneisen_parameter": 1.34, "slope_cm-1_per_GPa": 4.7, "kinetic_energy_and_motion": "Al 99%"}, {"frequency_cm-1": 394, "symmetry": "A1g", "allowed_in": "Raman", "gruneisen_parameter": 1.42, "slope_cm-1_per_GPa": 5.0, "kinetic_energy_and_motion": "Al 90%"}], "bulk_modulus_GPa": 111, "percent_change_of_axes_for_1_percent_of_volume": {"a": 0.32, "c": 0.36}}, "ground_state": {"method": "r²SCAN", "program": "dft", "energy_above_hull_meV_per_atom": 37, "magnetic_order": "none"}, "notes_on_the_results": {"notes": ["If it's really a metal, free electrons largely hide the infrared lines.", "A separate calculation of its harmonic spectrum, by frozen waves, found no imaginary mode at its own wavevectors.", "The remaining notes are on the crystal's structure and ground state.", "Learned potentials relaxed some other structures of this formula and put them higher, and DFT didn't calculate them, so one may still be lower."]}, "run_times": {"this_property": ["r²SCAN relaxation in a fixed cell, 7 runs (20 atoms, 250 k-points): from 18 s (2 steps) to 43 s (3 steps) on 16 vCPUs, summing to 2.9 min.", "r²SCAN DFPT Γ-point phonons with their ground state, 3 runs (20 atoms, 250 k-points): 33 to 51 min each on 16 vCPUs (Intel Xeon), summing to 2.1 h.", "Together these used 34 vCPU-hours."]}}